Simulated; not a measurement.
{"formula": "BaS3", "space_group": "P-42_1m", "property": "surface energy and band edges", "of": {"face": "(1 0 0)", "termination": "S, with BaS at 1.23 Å beneath it as cut"}, "method": {"name": "r²SCAN+rVV10 on a slab, with HSE06 for the band edges that are marked so", "program": "dft", "known_error": "In our tests on ten faces, ionisation energies were on average 0.4 eV off in HSE06 and 0.8 in r²SCAN, and up to 1.1 and 1.7 too low (MgO), and seven faces' affinities 0.3 and 0.4 eV off on average, and up to 0.9 and 1.2; the surface energy is untested."}, "notes": ["The band edges are the crystal's own, and leave out the face's states in the gap.", "The cut breaks 21.0 Ba–S (3.21 to 3.54 Å) bonds per nm², for the two new faces together.", "The slab is bare and stoichiometric. A learned potential (PET-OMat) chose its cut and starting positions, from which r²SCAN+rVV10 relaxed it, with its middle held. A reconstruction may have been missed.", "The remaining notes are on the crystal's structure and ground state.", "The gap in r²SCAN+rVV10 is typically 20 to 30% too narrow, by our tests."], "caution": "The crystal's structure or ground state is in some doubt; see the notes after the results.", "structure": {"cell": {"a": 6.874, "c": 4.16}, "sites": [["Ba", "2a", 0, 0, 0], ["S", "2c", 0, 0.5, 0.2069], ["S", "4e", 0.1797, 0.6797, 0.4775]], "relaxed_in": "r²SCAN+rVV10", "starting_structure": "a calculated one from the Materials Project", "slab": {"atoms": 24, "thickness_A": 20.6, "surface_cell": {"a": 4.16, "b": 6.87, "gamma": 90.0}}}, "values": {"surface_energy_J_per_m2": 0.59, "ionisation_energy_eV": 5.51, "electron_affinity_eV": 3.76, "ionisation_energy_hse06_eV": 5.96, "electron_affinity_hse06_eV": 3.49, "gap_at_face_eV": 1.41, "filled_surface_states_above_valence_top_eV": 0.35, "tensile_surface_stress_averaged_over_directions_N_per_m": 0.4, "outer_atoms_move_out_from_slab_middle_A": {"S": 0.04}}, "ground_state": {"method": "r²SCAN+rVV10", "program": "dft", "energy_above_hull_meV_per_atom": 0, "magnetic_order": "none"}, "notes_on_the_results": {"notes": ["The remaining notes are on the crystal's structure and ground state.", "Learned potentials relaxed some other structures of this formula and put them higher, and DFT didn't calculate them, so one may still be lower."]}, "run_times": {"this_property": ["The learned potential PET-OMat, first guess at the structure, which DFT may not use (8 atoms): 9 s on 4 vCPUs (AMD EPYC).", "The learned potential PET-OMat, screening and relaxations of candidate slabs, 3 runs (at most 128 atoms): from 44 s (1 face) to 4.3 min (12 faces) on 16 vCPUs (AMD EPYC), summing to 5.9 min.", "r²SCAN+rVV10 relaxation in a fixed cell, 6 runs (cell with vacuum): from 11 s (24 atoms, 9 k-points, 5 steps) to 26 s (40 atoms, 6 k-points, 6 steps) on 16 vCPUs, summing to 1.7 min.", "r²SCAN+rVV10 single point, 8 runs: from 8 s (8 atoms, 54 k-points) to 30 s (24 atoms, 4 k-points, cell with vacuum) on 4 vCPUs, summing to 2.5 min.", "r²SCAN+rVV10 single point, 4 runs (cell with vacuum): from 13 s (40 atoms, 9 k-points) to 27 s (24 atoms, 9 k-points) on 16 vCPUs, summing to 70 s.", "r²SCAN+rVV10 single point with band energies, 3 runs (cell with vacuum): from 26 s (40 atoms, 9 k-points, bands at 10 k-points) to 40 s (40 atoms, 9 k-points, bands at 16 k-points) on 16 vCPUs (AMD EPYC), summing to 97 s.", "r²SCAN+rVV10 single point with band energies, 2 runs (8 atoms, bands at 1 k-point): 6 s (45 k-points) and 7 s (54 k-points) on 4 vCPUs (AMD EPYC).", "HSE06 single point with band energies (8 atoms, 54 k-points, bands at 1 k-point): 12 s on 16 vCPUs (AMD EPYC).", "HSE06 single point, 3 runs (cell with vacuum): from 46 s (16 atoms, 6 k-points) to 6.1 min (24 atoms, 4 k-points) on 16 vCPUs (AMD EPYC), summing to 8.9 min.", "Together these used 5.4 vCPU-hours.", "These runs were for 3 cuts of its faces together."]}}